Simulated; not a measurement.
{"formula": "Ba3CaTe4", "space_group": "P2/c", "property": "orbital make-up of the electronic states", "method": {"name": "r²SCAN+rVV10, with Löwdin's projections of the states", "program": "our DFT code", "known_error": "In our tests on 61 crystals, our DFT code and VASP agreed within 0.05 eV on a centre and 1 point on a share nine times in ten, but another choice of orbitals often changes a share by 10 to 60% of itself, and typically moves a centre by 0.1 eV, or by 0.3 for an early metal's d and 0.7 for a metal's p."}, "notes": ["Our DFT code projects the states on free atoms' orbitals, made orthogonal by Löwdin's method, and our own script averages over energy, so counts and shares are approximate.", "A shell's centre is the mean energy of the middle 80% of its filled states, over all its element's atoms, and its marks are the means around their 10% and 90% points. Its count includes its share of the bonds, so a formally empty shell has one too.", "Energies are from the valence-band top, and states are counted down to −17 eV. A shell may have gaps between its marks, so its centre is a mean and needn't be a level. Weight in a distant band can pull a mark far out, and the centre too.", "The shares of the highest filled and the lowest empty state are means over any states that are degenerate with them. Those within 0.3 eV can differ, since a flatter band nearby can outweigh that state.", "The rest of the states lies in shells that aren't named, such as most elements' outer s, or in no orbital, as between the atoms. Most metals' empty p shells aren't projected on, so their neighbours' counts and shares take in part of that weight.", "The empty d shells of Ba and Ca are projected on for the shares, and not for the counts.", "The d shells of Ba and Ca are wide enough to take in part of the neighbours' states, so their weight in the filled states can be too high.", "These states are calculated without spin–orbit coupling, which would split Ba 5p and Te 5p.", "The remaining notes are on the crystal's structure and ground state.", "The gap in r²SCAN+rVV10 is typically 20 to 30% too narrow, by our tests.", "With spin–orbit coupling a gap in r²SCAN+rVV10 is usually too narrow, so it needn't be nearer the real one than the gap without."], "values": {"filled_shells": {"Ba 5p": {"electrons_per_atom": 6.0, "centre_eV": -12.59, "lower_mark_eV": -12.8, "upper_mark_eV": -12.0}, "Te 5s": {"electrons_per_atom": 1.9, "centre_eV": -9.45, "lower_mark_eV": -10.3, "upper_mark_eV": -9.3}, "Te 5p": {"electrons_per_atom": 5.4, "centre_eV": -1.11, "lower_mark_eV": -2.0, "upper_mark_eV": -0.5}}, "shares_within_0.3_eV_of_the_valence_band_top_percent": {"Te 5p": 91, "Ba 5d": 5, "Ca 3d": 1, "the rest": 2}, "shares_within_0.3_eV_of_the_conduction_band_bottom_percent": {"Ba 5d": 81, "Ca 3d": 13, "Te 5p": 3, "the rest": 4}, "shares_of_the_highest_filled_state_percent": {"Te 5p": 97, "the rest": 2}, "shares_of_the_lowest_empty_state_percent": {"Ba 5d": 82, "Ca 3d": 14, "the rest": 3}}, "structure": {"cell": {"a": 8.405, "b": 9.714, "c": 8.397, "beta": 109.51}, "sites": [["Ba", "2e", 0, 0.1229, 0.25], ["Ba", "2e", 0, 0.6278, 0.25], ["Ba", "2f", 0.5, 0.3727, 0.25], ["Ca", "2f", 0.5, 0.8784, 0.25], ["Te", "4g", 0.2574, 0.3654, 0.51], ["Te", "4g", 0.2686, 0.1156, 0.9981]], "relaxed_in": "r²SCAN+rVV10", "starting_structure": "a calculated one from the Alexandria database"}, "ground_state": {"method": "r²SCAN+rVV10", "program": "our DFT code", "energy_above_hull_meV_per_atom": 31, "magnetic_order": "none"}, "notes_on_the_results": {"notes": ["The highest energy at which Ba 5p holds most of the states is −12.39 eV, and the next band begins 2.40 eV above that."]}, "run_times": {"this_property": ["Our DFT code, r²SCAN+rVV10 single point with density of states, 2 runs (16 atoms, 48 k-points, 294-point k-mesh for the density of states): 67 to 88 s each on 16 vCPUs (AMD EPYC).", "Of these, the runs added for the analysis of the shells (methods run: r²SCAN+rVV10) used 23 vCPU-minutes.", "Of these, the runs added for the analysis of the band edges (methods run: r²SCAN+rVV10) used 18 vCPU-minutes.", "A calculation may also rest on runs that weren't added for it."]}}